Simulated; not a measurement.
{"formula": "Li4MnV3O8", "space_group": "C2/m", "property": "magnetic ground state among collinear orders", "method": {"name": "r²SCAN+U (U = 1.7 eV on Mn and 1 eV on V)", "program": "dft", "known_error": "On oxides and halides with a U in our tests, it told rightly whether a magnet has a net moment or is an antiferromagnet in 158 of 184, missed measured ordered moments by 0.3 μB on average, and gave an order to 10 of 11 that really have none. Its competing phases and elements may have used any of our builds. Put on one zero, their energies agreed within 0.13 meV per atom in nine of ten, but about one magnetic run in fifty ended in another state."}, "notes": ["The moments are spins alone, and a site's is that within a sphere whose radius is about 0.4 of its atom's shortest bond.", "A label such as V1 counts that element's sites, in the structure's order.", "In our tests on oxides, the gap in r²SCAN with a U missed measured ones by 0.5 eV on average, and was about as often too wide as too narrow."], "caution": "Some of these results are doubtful; see the notes after them.", "structure": {"cell": {"a": 10.381, "b": 5.78, "c": 5.832, "beta": 124.54}, "sites": [["Li", "2a", 0, 0, 0], ["Li", "2b", 0, 0.5, 0], ["Li", "4f", 0.25, 0.25, 0.5], ["Mn", "2c", 0, 0, 0.5], ["V", "2d", 0, 0.5, 0.5], ["V", "4e", 0.25, 0.25, 0], ["O", "4i", 0.2575, 0, 0.773], ["O", "4i", 0.2558, 0, 0.2433], ["O", "8j", 0.0062, 0.2439, 0.7369]], "relaxed_in": "r²SCAN+U (U = 1.7 eV on Mn and 1 eV on V)", "starting_structure": "a calculated one from the Materials Project"}, "values": {"magnetic_order": "ferrimagnetic", "kind_of_order_is_decided_in_this_method": false, "net_moment_μB_per_formula_unit": 2.0, "magnetisation_T": 0.16, "site_moments_μB": {"Mn": 3.31, "V1": 1.51, "V2": -1.49, "O1": 0.05}, "list_of_orders": [{"order": "spins opposed in all of the Mn–V1 pairs at 2.91 Å, none of the Mn–V2 pairs at 2.98 Å and half at 5.08 Å", "energy_meV_per_magnetic_atom": -30}, {"order": "spins opposed in all of the Mn–V1 pairs at 2.91 Å, none of the Mn–V2 pairs at 2.98 Å and none at 5.08 Å", "energy_meV_per_magnetic_atom": -30}, {"order": "spins opposed in all of the Mn–V1 pairs at 2.91 Å, half of the Mn–V2 pairs at 2.98 Å and half at 5.08 Å", "energy_meV_per_magnetic_atom": -27}, {"order": "Mn opposed to V (spins opposed in all of the Mn–V1 pairs at 2.91 Å, all of the Mn–V2 pairs at 2.98 Å and all at 5.08 Å)", "energy_meV_per_magnetic_atom": -23}, {"order": "the ground state's order (spins opposed in none of the Mn–V1 pairs at 2.91 Å, all of the Mn–V2 pairs at 2.98 Å and all at 5.08 Å)", "energy_meV_per_magnetic_atom": -16.2}, {"order": "parallel spins", "energy_meV_per_magnetic_atom": 0}]}, "ground_state": {"method": "r²SCAN+U", "program": "dft", "energy_above_hull_meV_per_atom": 33}, "notes_on_the_results": {"notes": ["By their coarse meshes of k-points, the list's energies can be several meV off.", "The magnetic order is undecided, since the lowest states are too close to rank with confidence. One of them has opposed spins and no net moment, and the values are for another. Spins are parallel out to 2.89 Å, and opposed in all of the Mn–V2 pairs at 2.96 Å and in all of the V1–V2 pairs at 2.96 Å.", "This is the lowest state found from 18 collinear starts. The list's distances and energies, per Mn or V atom, are from rougher runs with fewer k-points, on the structure relaxed from parallel spins. With the two compared states relaxed and with the full k-points, this state lies 35 meV per Mn or V atom below parallel spins. The order that is lowest in the list has no final run to set against this one, so the pattern of the opposed spins is in doubt. The list leaves out further states, from −23 up.", "This order ends lower than in the list, after a relaxation that shifts atoms by up to 0.06 Å.", "The electrons with a U may settle in several states, and this is the lowest that a search found in this cell."]}}